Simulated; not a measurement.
{"step": "CH3CCHCCH2* → CH3CCHCCH* + H*", "face": "CoSi(100)", "about": "Part of a network of reactions for the thermal atomic layer deposition of CoSi on itself. The slab was cut from the crystal at rev-vdW-DF2's lattice (a = 4.419 Å), and is 7.5 Å thick, with its lowest 50% of atoms held and Co and Si outermost. In rev-vdW-DF2 it had the lowest surface energy, by only 1 to 3%, of 29 endings of 6 low-index faces that aren't polar, each in its smallest cell, at chemical potentials midway between those of the film's equilibria with its two neighbouring solids. In rev-vdW-DF2's tests of this slab with Cl, CO and an adatom, a finer k-mesh than the energies' moved an energy of adsorption by up to 0.008 eV (0.5%), a wider cell (where the site was the same) by 0.005 eV (0.3%), and more held layers by 0.01 eV (0.7%), where the percentages are of those energies' mean size. The clean slab has no moment in rev-vdW-DF2, but r²SCAN+rVV10 has a magnetic state that is 20 meV an atom lower, which isn't used.", "method": "Plane-wave PAW DFT in our DFT code. rev-vdW-DF2 made the structures and vibrations, from starts that learned potentials proposed, and r²SCAN+rVV10, optB88-vdW and RPBE are single points on those structures. optB88-vdW is close kin to rev-vdW-DF2, so their agreement shows little, and RPBE has no dispersion, so it binds large fragments too weakly. A star marks what is adsorbed. Each fragment is alone in its cell on a clean face, where a film that grows is crowded and rough. Energies are electronic, with no zero-point energy unless they say so. The slab is Co48Si48, with its lowest 48 atoms held, in a cell of 1.17 nm² by 25 Å, with a dipole correction. Its k-mesh is 2×2 shifted for structures and 3×3 for energies, which are extrapolated from a Gaussian smearing of 0.2 eV. Each energy had a search for lower electronic states. rev-vdW-DF2's also tested for a magnet, and the other methods have spin only where it found one. Wavenumbers are with the slab held still, so by the reduced mass the stretch of a bond to one of its atoms is too low, by up to about half where that atom is much the lighter. Reactants and products are each at their lowest found, and apart, from runs that aren't among those timed here. Atoms count as bonded within 1.22 times the sum of their covalent radii plus 0.1 Å, and hollows of different stacking aren't told apart.", "search": "The learned potential PET-MAD began 18 scans and 40 guesses with the bonds half made, and refined the lowest, which it also tried at 24 other places. Another learned potential climbed from 32 copies of the lowest tops. DFT tried 1 of the lowest paths, and a lower one may exist. Moves between sites and conformers are taken to be faster than the step. One calculator jumped between all these structures, which is the likely cause of any warning on its trajectory's energy.", "known_errors": ["Against 15 barriers of small molecules on Ru, Rh, Ir and NiAl, derived from measurements (three are those of functionals that match molecular beams, one of them RPBE), the mean absolute error was 0.41 eV (46% of the mean size) in rev-vdW-DF2, 0.50 (55%) in r²SCAN+rVV10, 0.35 (39%) in optB88-vdW and 0.16 (18%) in RPBE. On average rev-vdW-DF2 put the 7 from the gas 0.56 eV (77%) too low, the 5 splittings on the surface 0.29 eV (31%) too low and the 3 recombinations 0.28 eV (22%) too high. In rev-vdW-DF2, 29 differences between them of over 0.2 eV (0.87 on average) were 58% off, and 86% had the right sign. So rev-vdW-DF2 missed our pass mark (0.2 eV and 25%, with differences under 50% off and 85% right in sign). RPBE met it. Trends between faces are barely tested. No measured case had a halogen, a precursor or a large ligand, or was on Mo or a silicide.", "A random 162 steps were searched again on PET-MAD alone, about three times as hard and from another seed. In rev-vdW-DF2 its top was over 0.1 eV lower (about 14% of a typical barrier) in 24, and that much higher in 11. Only 10 of the lower ones were converged saddles that lead to the products, and those were at most 0.5 eV lower.", "As a test of the program alone, VASP made r²SCAN+rVV10 single points on the same structures for 1099 steps of smaller fragments without spin. Its barriers differed from our DFT code's by a mean 0.004 eV (0.6% of their mean size), and by at most 0.03."], "outcome": "The top is a saddle that was converged on DFT's forces, with a negative curvature along its mode. DFT relaxations from its two sides gave the structures before and after it. Those could stop at 0.05 eV/Å, so either may be a shelf and no true minimum.", "top_above_the_reactants_eV": {"rev-vdW-DF2": 0.29, "r²SCAN+rVV10": 0.31, "optB88-vdW": 0.34, "RPBE": 0.31, "range": "0.05 eV, 16% of their mean size (0.05 eV without RPBE)"}, "reaction_energy_eV": {"rev-vdW-DF2": -0.08, "r²SCAN+rVV10": -0.09, "optB88-vdW": -0.06, "RPBE": -0.07, "range": "0.03 eV, of values near zero (0.03 eV without RPBE)", "signs": "agree"}, "rates": {"about": "By transition-state theory, at kT/h over the highest in free energy of the top and the two sides, with no tunnelling, diffusion or count of equivalent paths. Where two fragments meet, a constant is per site, and is to be multiplied by both coverages. The adsorbate's atoms vibrate harmonically on a rigid slab, with imaginary modes and those under 50 cm⁻¹ raised to that, which understates the entropy of what is loosely bound.", "°C": [200, 300, 400], "forward": {"rev-vdW-DF2_zero_point_change_to_the_top_eV": -0.11, "rev-vdW-DF2_prefactor_over_the_top_at_300_°C_per_s": "7.4e+12", "log10_rate_constant_per_s": {"rev-vdW-DF2": [10.8, 11.2, 11.5], "r²SCAN+rVV10": [10.7, 11.1, 11.4], "optB88-vdW": [10.4, 10.8, 11.2], "RPBE": [10.7, 11.1, 11.4], "range": [0.4, 0.4, 0.3], "range_without_RPBE": [0.4, 0.4, 0.3]}}, "backward": {"rev-vdW-DF2_zero_point_change_to_the_top_eV": -0.01, "rev-vdW-DF2_prefactor_over_the_top_at_300_°C_per_s": "9.7e+12", "log10_rate_constant_per_s": {"rev-vdW-DF2": [9.0, 9.8, 10.3], "r²SCAN+rVV10": [8.8, 9.6, 10.1], "optB88-vdW": [8.9, 9.6, 10.2], "RPBE": [9.0, 9.7, 10.3], "range": [0.2, 0.2, 0.2], "range_without_RPBE": [0.2, 0.2, 0.2]}}}, "in_rev-vdW-DF2": {"apart": {"CH3CCHCCH2*": "C to 1 Si; C to 2 Co and 1 Si; C to 1 Co; C to 1 Co and 1 Si", "CH3CCHCCH*": "C to 1 Co and 2 Si; C to 2 Co and 1 Si; C to 1 Co; C to 1 Co and 1 Si", "H*": "H to 1 Co and 1 Si"}, "along_the_path": {"before": {"eV_against_the_top_on_the_structures_mesh": -0.3, "parting_C1–H2_Å": 1.15, "bonded": "C to 1 Si; C to 2 Co and 1 Si; C to 1 Co; C to 1 Co and 1 Si"}, "top": {"eV_against_the_top_on_the_structures_mesh": 0.0, "parting_C1–H2_Å": 1.61, "bonded": "C to 1 Co and 1 Si (×2); H to 1 Co; C to 2 Co and 1 Si; C to 1 Co"}, "after": {"eV_against_the_top_on_the_structures_mesh": -0.34, "parting_C1–H2_Å": 2.49, "bonded": "C to 1 Co and 1 Si (×2); H to 1 Co; C to 2 Co and 1 Si; C to 1 Co"}}, "at_the_top": {"bonds_to_the_slab_Å": {"C1–Si(s)": [1.89], "C1–Co(s)": [2.12], "H2–Co(s)": [1.52], "C4–Co(s)": [2.04, 2.15], "C4–Si(s)": [2.25], "C5–Co(s)": [2.1], "C7–Si(s)": [1.89], "C7–Co(s)": [2.14]}, "own_bonds_Å": {"C1–C4": 1.49, "C4–C5": 1.43, "C5–C7": 1.41, "C7–C8": 1.5}, "bader_charge_e": -1.95, "bader_charges_e": {"C1": -0.75, "C4": -0.42, "C5": -0.09, "C7": -0.75, "C8": 0.03}, "work_function_eV": {"clean": 4.79, "with_it": 4.32}, "d_band_centre_of_the_bonded_atoms_when_clean_eV": -1.15, "largest_move_of_a_slab_atom_Å": 0.21, "wavenumbers_cm-1": "808i 128 145 182 273 281 344 363 411 433 501 508 581 639 853 926 957 978 999 1099 1125 1191 1257 1349 1393 1415 1426 1837 2907 2959 2980 2982 2990", "structure_Å": "C1 0.00 0.00 1.35; H2 -0.50 1.53 1.42; H3 0.19 0.06 2.43; C4 -0.97 -1.05 0.94; C5 -1.90 -1.60 1.88; H6 -2.09 -1.05 2.82; C7 -2.61 -2.78 1.58; C8 -3.62 -3.33 2.55; H9 -4.36 -3.97 2.05; H10 -3.11 -3.96 3.30; H11 -4.16 -2.52 3.07; Si(s) 1.33 -0.44 0.07; Co(s) 0.12 1.65 0.03; Co(s) -0.42 -2.01 -0.77; Si(s) -1.46 0.25 -0.83; Co(s) -2.92 -1.30 0.06; Si(s) -1.91 -3.67 0.07"}}, "run_times": ["a search for a fragment's poses with the learned potential PET-MAD (107 atoms): 1,030 s on 16 vCPUs (AMD EPYC).", "a search for a step's saddles with the learned potential PET-MAD (107 atoms): 1,802 s on 16 vCPUs (Intel Xeon).", "rev-vdW-DF2 search for a saddle and its ends in our DFT code, with the learned potential PET-MAD choosing the steps (107 atoms): 468 s on 16 vCPUs (AMD EPYC).", "rev-vdW-DF2 relaxation of a slab in our DFT code (96 atoms): 26 s on 16 vCPUs (AMD EPYC).", "rev-vdW-DF2 single point on a slab in our DFT code, with a search for lower electronic states, 3 runs (96 to 107 atoms): 18 to 651 s each on 16 vCPUs (AMD EPYC).", "r²SCAN+rVV10 single point on a slab in our DFT code, with a search for lower electronic states, 2 runs (96 to 107 atoms): 173 to 237 s each on 16 vCPUs (AMD EPYC).", "optB88-vdW single point on a slab in our DFT code, with a search for lower electronic states, 2 runs (96 to 107 atoms): 42 to 69 s each on 16 vCPUs (AMD EPYC).", "RPBE single point on a slab in our DFT code, with a search for lower electronic states, 2 runs (96 to 107 atoms): 36 to 66 s each on 16 vCPUs (AMD EPYC).", "searches for saddles and their ends with a learned potential, and not DFT (107 atoms): 18 s on one shared H100.", "rev-vdW-DF2 force constants of an adsorbate by finite differences in our DFT code, 2 runs (107 atoms): 756 to 788 s each on 16 vCPUs (AMD EPYC)."]}